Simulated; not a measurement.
{"formula": "IrPt2Sb6", "space_group": "P-31m", "property": "Mössbauer parameters", "of": {"nucleus": "193Ir"}, "method": {"name": "r²SCAN", "program": "dft", "known_error": "These runs use's own PAW data, which differ from the ground state's."}, "notes": ["Spin–orbit coupling is left out, which can move the gradients at and beside Ir, Pt and Sb. In our tests it moved some heavy elements' by next to nothing, and Bi's in Bi₂Se₃ by over half."], "values": {"sites": {"Ir": {"isomer_shift_mm_per_s": -0.79, "quadrupole_splitting_mm_per_s": -1.82, "Vzz_1e21_V_per_m2": -11.8, "asymmetry": 0, "Vzz_axis": "along c"}}}, "structure": {"cell": {"a": 6.84, "c": 5.234}, "sites": [["Ir", "1a", 0, 0, 0], ["Pt", "2d", "1/3", "2/3", 0.5], ["Sb", "6k", 0.3525, 0, 0.2222]], "relaxed_in": "r²SCAN", "starting_structure": "a calculated one from the Alexandria database"}, "ground_state": {"method": "r²SCAN", "program": "dft", "energy_above_hull_meV_per_atom": 108, "magnetic_order": "none"}, "notes_on_the_results": {"notes": ["The parameters are for atoms at rest. Velocities are for the γ ray of 73 keV. The splitting has the sign of eQVzz, for the ground level's tabulated quadrupole moment Q of +751 mb (Stone, IAEA, INDC(NDS)-0833, 2021).", "By Löwdin's projections in the DFT code, Ir's d orbitals hold 8.18 electrons, and dxy + dx²−y² − (dxz + dyz)/2 − dz² is −0.20, with z along the axis of Vzz. These counts move charge from anions to cations, so they compare only between sites with like neighbours, and to about 0.03 electron. A positive imbalance makes Vzz more positive, but uneven p orbitals, which aren't counted, often outweigh it.", "The isomer shift is against Ir metal, from the density at the nucleus by a straight line that is fitted to the measured shifts of 7 sites. So few sites make the known error itself unsure, and five of them are complex ions, which we calculated in salts of our own choice."]}, "run_times": {"this_property": ["r²SCAN single point with electric field gradients (9 atoms, 2,304 k-points): 2.3 min on 4 vCPUs (Intel Xeon).", "r²SCAN single point with electric field gradients on a coarser k-mesh as a check (9 atoms, 1,200 k-points): 88 s on 4 vCPUs (Intel Xeon).", "r²SCAN single point (9 atoms, 640 k-points): 38 s on 4 vCPUs (AMD EPYC).", "Together these used 18 vCPU-minutes."]}}